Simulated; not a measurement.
{"title": "H₂O breaking the Si–Ge back bond of (*Ge)(*Si)Si(OH)₂, on Si₀.₅Ge₀.₅(100)-(2×1), with one H on each dimer atom (after 1 H₂O), at site 2", "sort": "cleavage of a back bond", "process": "chemical etching, by neutral molecules or atoms in a vacuum, with no ions, light or solvent", "equation": "(*Ge)(*Si)Si(OH)₂ + H₂O(g) → (*Si)Si(OH)₃ + *GeH", "notation": "A star marks an atom that is bound to the rest of the solid, a dot a dangling bond, and (g) one molecule or atom in the gas.", "surface": "Si₀.₅Ge₀.₅(100)-(2×1), with one H on each dimer atom. On the reacting Si atom, OH took the place of H. The surface had already been through (*Ge)(*GeH)(*Si)Si(OH) + H₂O(g) → (*Ge)(*Si)Si(OH)₂ + *GeH₂. Each earlier step gave the lowest such product that a search found, whatever its barrier.", "molecules": ["H₂O, water"], "series": [{"series": "A molecule breaks one of a surface atom's bonds (the etchant: H₂O; the surface: Si₀.₅Ge₀.₅(100)-(2×1), with one H on each dimer atom; the site: 2; the bond: to *Ge (a back bond); the atom's end groups: (OH)₂; the atom's bonds to the solid: 2; the earlier steps: 1 × H₂O)", "what_changes": "the proton's relay", "here": "none"}, {"series": "A molecule breaks one of a surface atom's bonds (the etchant: H₂O; the proton's relay: none; the surface: Si₀.₅Ge₀.₅(100)-(2×1), with one H on each dimer atom; the site: 2; the atom's end groups: (OH)₂; the atom's bonds to the solid: 2; the earlier steps: 1 × H₂O; the kind of bond: one to the solid)", "what_changes": "the bond", "here": "to *Ge (a back bond)"}, {"series": "A molecule breaks one of a surface atom's bonds (the etchant: H₂O; the proton's relay: none; the atom's end groups: (OH)₂; the atom's bonds to the solid: 2; the earlier steps: 1 × H₂O; the kind of bond: one to the solid)", "what_changes": "the surface and its site, and where an atom has unlike bonds the one that breaks", "here": "Si₀.₅Ge₀.₅(100)-(2×1), with one H on each dimer atom; site 2; (*Ge)(*Si)Si(OH)₂; bond to *Ge (a back bond)"}, {"series": "A molecule breaks one of a surface atom's bonds (the etchant: H₂O; the proton's relay: none; the surface: Si₀.₅Ge₀.₅(100)-(2×1), with one H on each dimer atom; the site: 2; the atom's end groups at first: (OH); the kind of bond: one to the solid; the earlier steps' gas: H₂O)", "what_changes": "the number of earlier steps on that atom, and where an atom has unlike bonds the one that breaks", "here": "1, (*Ge)(*Si)Si(OH)₂, bond to *Ge (a back bond)"}], "method": {"slab": "The slab was cut from the bulk crystal, with 7 atomic layers and an H-capped back. The lowest 2 layers and their H are held. For this record DFT relaxed all but the 32 held atoms of the slab's 84 (Ge₂₈Si₂₈H₂₆O₂), in a periodic cell of 11.07 by 11.07 Å at 90° (1.22 nm²) that is 25 Å high. The cell's sides and the held atoms' places were set beforehand, with our DFT code, another plane-wave PAW code.", "dft": "Plane-wave PAW DFT in VASP 6.6.1, with a cutoff of 500 eV, a 2×2 mesh of k-points shifted from Γ by 0.5 and 0.5 of a step, Gaussian smearing of 0.01 eV and a dipole correction. Each gas is one molecule in a box, at the same cutoff. The PAW datasets are VASP's Ge_GW, Ge_d, H_GW, O_GW_new and Si, whose projectors are applied in real space on slabs. Of an element's two, the one with the d shell as valence is for its atoms in the bonds that the search named, those that leave, those bound to N, O or F before the step, and a gas's. Structures were converged on r²SCAN+rVV10's own forces, to 0.03 eV/Å unless a doubt says otherwise, by our optimiser, in which a learned potential only chooses the next point. Each energy is then a single point from a fresh start, with its total moment held at a whole number. Where a closed shell on a slab had orbitals that polarise easily, or a narrow gap, a start with opposed moments was tried too, and a triplet if that won, if the gap was narrow or, in r²SCAN+rVV10, if one atom had filled and empty levels close together. A molecule with a small gap was tried at other total moments. Other methods began from r²SCAN+rVV10's moments, and on a slab kept an open shell's total. The lowest state is given, and that search can miss a lower one. The values in HSE06-D3(BJ), rev-vdW-DF2 and RPBE are such single points on r²SCAN+rVV10's structures, and not those methods' own minima or saddles. RPBE has no dispersion term, so can put a state that dispersion binds, as it does a large adsorbed molecule, far too high. Short launches in RPBE start each run, seed its spins, and print the charges of r²SCAN+rVV10's orbitals, which they then hold still. Their energies and forces, of which VASP can warn, aren't used. HSE06's exact exchange is on VASP's coarser grid (PRECFOCK = Fast), which by an estimate puts about 1% of such cases off by 0.02 to 0.05 eV, or over 10% of a small value.", "search": "Paths were searched with the potential PET-MAD (PET-MAD-S 1.6, learned from r²SCAN without spin), with D3(BJ) added. From 1 choice of reacting atoms it relaxed 109 poses with the bonds half made, tried to climb from 15 of them to saddles, and drove the bonds from 10 other starts, and found 11 paths, repeats included. 5 of the lowest paths were then tried in DFT. The record gives one that runs downhill from the gas if there is one, and otherwise the lowest, preferring those without side reactions. Each saddle has a negative curvature in DFT, and was followed down on both sides. A lower path, or another reaction altogether, may exist. Any barrier between the gas and the path's start wasn't searched for in DFT. Beside those counts, a second search from 34 new starts, with another learned potential, offered DFT two further paths. The path that is given came from it. The lowest product was also sought by a second search, from new starts.", "clusters": "A value “on a cluster” is the slab's in HSE06-D3(BJ), plus the named method's less HSE06-D3(BJ)'s on H16Ge4O3Si2, which is cut from each structure around the reacting atoms, with H on its 11 cut bonds. A gas is its own cluster. Those runs are PySCF's, all-electron and scalar-relativistic (X2C), with density fitting and no counterpoise correction. The functionals are in x2c-TZVPPall with added diffuse functions, and the VV10 and rVV10 terms are evaluated on densities that were converged without them. Whatever the cluster leaves out, such as most of a molecule's binding by dispersion, stays the hybrid's. As a test of the cut, the change from r²SCAN+rVV10 to HSE06-D3(BJ) in the barrier differs by 0.02 eV between cluster and slab, or 2% of that value. In six steps of deposition, ωB97M-V's values on a cluster lay a mean 0.07 eV (6%) from its values on the whole slab in our DFT code, mostly binding more, and 0.19 eV (25%) for one adsorption.", "zero_point_terms": "They are harmonic, from the vibrations of 14 atoms at and around the reacting bonds, with all the others held. DFT's are from central differences of 0.03 Å, which soften the turning of an X–H, so that a free H₂'s or HF's reads up to about 200i cm⁻¹. "}, "known_errors": ["Where 17 saddles from the same search were set against experiments, mostly for small molecules on silicon and metals, r²SCAN+rVV10's energy from the gas was off by 0.38 eV on average (70% of their mean size), and too low in 16. Against seven measured activation energies of eliminations from silanes, halodisilanes and germanes in the gas, r²SCAN+rVV10 with zero-point terms was off by 0.18 eV on average (8%), and missed our mark on the changes between like reactions (0.28 eV off, or about 100% of their mean size). On those molecules ωB97M-V (7%) and CCSD(T) (5%) met our marks. The highest step of one atom's removal didn't predict the measured activation energies of eight whole etches of Si and SiO₂, and missed our mark. Three of those, all by halogens or their atoms, had a stage for which no path to a stable product was found, and the other five were off by 0.8 eV on average (about 80%). These checks, and any counts of repeated searches, are from calculations in our DFT code, another code. The quickest 26 of 28 steps that were searched afresh in both codes had the same sort of outcome, though in one a search found only a part of the path. Their r²SCAN+rVV10 barriers and other energies differed by a mean 0.018 eV (under 2%), and by at most 0.05 eV but for two reaction energies (0.13 and 0.28 eV), whose searches probably found different products. The other 2 weren't compared.", "In a random 44 steps with a whole barrier, a harder search from another seed moved that by a mean 0.04 eV (3%), and lowered no highest saddle by over 0.05 eV, but in two it found only a barrier 0.3 or 0.5 eV (5 or 48%) higher. Of eight with a partial or stray path, it lowered one by 1.05 eV (75% of those barriers' mean). Of 11 with no barrier, it gave a saddle in one. ", "Energies are electronic ones, extrapolated to no smearing, with no zero-point, thermal or entropy terms and no spin–orbit coupling. They hold for this slab and coverage, and the slab's size wasn't varied for this case.", "A surface that earlier steps prepared may not be in its lowest form. "], "doubts": ["The alloy is one random arrangement, with each layer half Ge and every dimer Si–Ge, whereas Ge gathers at a real face."], "reacting_bonds": {"mechanism_searched": "The reacting Si atom gains OH, and the Ge atom from which it parts gains H.", "site_and_mechanism": "directly", "bonds_to_form": ["Si49–O85", "Ge41–H86"], "bonds_to_break": ["O85–H86", "Si49–Ge41"]}, "outcome": "One saddle was found on the path.", "values": [{"quantity": "barrier", "definition": "The energy of the saddle less that of the adsorbed complex. The path itself starts 0.20 eV above the latter, and no barrier between those two was calculated.", "eV": {"r²SCAN+rVV10": 1.11, "HSE06-D3(BJ)": 1.15, "rev-vdW-DF2": 1.07, "RPBE": 1.31, "ωB97M-V on a cluster": 1.14}, "agreement": "The slab's 3 methods with dispersion span 0.08 eV, or 7% of r²SCAN+rVV10's value.", "zero_point_term_to_add_eV": {"r²SCAN+rVV10": -0.01}}, {"quantity": "saddle's energy from the gas", "definition": "The energy of the saddle less that of the reactants apart. It's negative where the saddle lies below the gas's level.", "eV": {"r²SCAN+rVV10": 0.6, "HSE06-D3(BJ)": 0.69, "rev-vdW-DF2": 0.6, "RPBE": 1.11, "ωB97M-V on a cluster": 0.68}, "agreement": "The slab's 3 methods with dispersion agree on the sign, and span 0.09 eV, or 15% of r²SCAN+rVV10's value. RPBE, without dispersion, has the same sign as r²SCAN+rVV10.", "zero_point_term_to_add_eV": {"r²SCAN+rVV10": 0.09}}, {"quantity": "reverse barrier", "definition": "The energy of the saddle less that of the path's end.", "eV": {"r²SCAN+rVV10": 1.3, "HSE06-D3(BJ)": 1.22, "rev-vdW-DF2": 1.12, "RPBE": 1.17, "ωB97M-V on a cluster": 1.4}, "agreement": "The slab's 3 methods with dispersion span 0.18 eV, or 14% of r²SCAN+rVV10's value.", "zero_point_term_to_add_eV": {"r²SCAN+rVV10": 0.07}}, {"quantity": "adsorption energy", "definition": "The energy of the adsorbed complex less that of the reactants apart. It's negative where the gas binds, before it reacts. Only places near the reacting sites were searched.", "eV": {"r²SCAN+rVV10": -0.51, "HSE06-D3(BJ)": -0.47, "rev-vdW-DF2": -0.47, "RPBE": -0.2, "ωB97M-V on a cluster": -0.46}, "agreement": "The slab's 3 methods with dispersion agree on the sign, and span 0.04 eV, or 8% of r²SCAN+rVV10's value. RPBE, without dispersion, has the same sign as r²SCAN+rVV10.", "zero_point_term_to_add_eV": {"r²SCAN+rVV10": 0.1}}, {"quantity": "reaction energy", "definition": "The energy of the path's end less that of the reactants apart. It's negative where the step releases energy. The product is the minimum in which this path ends, and may not be the lowest.", "eV": {"r²SCAN+rVV10": -0.69, "HSE06-D3(BJ)": -0.53, "rev-vdW-DF2": -0.52, "RPBE": -0.06, "ωB97M-V on a cluster": -0.72}, "agreement": "The slab's 3 methods with dispersion agree on the sign, and span 0.17 eV, or 25% of r²SCAN+rVV10's value. RPBE, without dispersion, has the same sign as r²SCAN+rVV10.", "zero_point_term_to_add_eV": {"r²SCAN+rVV10": 0.02}}], "rate_constants": {"about": "log₁₀ of rates in s⁻¹ over one saddle at one site, by harmonic transition-state theory. Each takes its method's energies, and r²SCAN+rVV10's quantum vibrations of the atoms that the zero-point terms cover, with those under 50 cm⁻¹ raised to that. The spread is that of the methods with dispersion. It isn't the whole error, since tunnelling, other paths, anharmonic motion and the other atoms' entropy are left out. None is given where a barrier is too low for the theory, or from a molecule that the method binds by under 3kT. They haven't been checked against measurements, and aren't rates of growth or etching.", "tables": [{"of": "From the gas over the saddle. It's for a free site and an ideal gas at 1 Torr, and holds while adsorbed molecules mostly desorb again. None is given where they would mostly fill the site.", "rates": [{"celsius": 25, "log10_per_second": {"r²SCAN+rVV10": -9.5, "HSE06-D3(BJ)": -10.9, "rev-vdW-DF2": -9.5, "RPBE": -18.0, "ωB97M-V on a cluster": -10.9}, "spread_in_decades": 1.4}, {"celsius": 250, "log10_per_second": {"r²SCAN+rVV10": -4.8, "HSE06-D3(BJ)": -5.6, "rev-vdW-DF2": -4.8, "RPBE": -9.6, "ωB97M-V on a cluster": -5.6}, "spread_in_decades": 0.8}, {"celsius": 600, "log10_per_second": {"r²SCAN+rVV10": -2.1, "HSE06-D3(BJ)": -2.6, "rev-vdW-DF2": -2.1, "RPBE": -5.1, "ωB97M-V on a cluster": -2.6}, "spread_in_decades": 0.5}]}, {"of": "From the adsorbed complex over the saddle. The molecule can desorb instead, so this doesn't rank gases by how readily they react.", "rates": [{"celsius": 25, "log10_per_second": {"r²SCAN+rVV10": -6.8, "HSE06-D3(BJ)": -7.6, "rev-vdW-DF2": -6.2, "RPBE": -10.1, "ωB97M-V on a cluster": -7.4}, "spread_in_decades": 1.4}, {"celsius": 250, "log10_per_second": {"r²SCAN+rVV10": 1.0, "HSE06-D3(BJ)": 0.6, "rev-vdW-DF2": 1.4, "RPBE": null, "ωB97M-V on a cluster": 0.7}, "spread_in_decades": 0.8}, {"celsius": 600, "log10_per_second": {"r²SCAN+rVV10": 5.2, "HSE06-D3(BJ)": 4.9, "rev-vdW-DF2": 5.4, "RPBE": null, "ωB97M-V on a cluster": 5.0}, "spread_in_decades": 0.5}]}, {"of": "Backwards from the path's end over the saddle.", "rates": [{"celsius": 25, "log10_per_second": {"r²SCAN+rVV10": -10.9, "HSE06-D3(BJ)": -9.6, "rev-vdW-DF2": -8.0, "RPBE": -8.8, "ωB97M-V on a cluster": -12.7}, "spread_in_decades": 4.7}, {"celsius": 250, "log10_per_second": {"r²SCAN+rVV10": -0.9, "HSE06-D3(BJ)": -0.2, "rev-vdW-DF2": 0.8, "RPBE": 0.3, "ωB97M-V on a cluster": -1.9}, "spread_in_decades": 2.7}, {"celsius": 600, "log10_per_second": {"r²SCAN+rVV10": 4.3, "HSE06-D3(BJ)": 4.8, "rev-vdW-DF2": 5.3, "RPBE": 5.1, "ωB97M-V on a cluster": 3.7}, "spread_in_decades": 1.6}]}]}, "notes": ["A separate search over sites and conformers found no product of this equation alone that lies more than 0.05 eV below this path's."], "states": {"about": "All of these are r²SCAN+rVV10's, unless a key names another method. An atom's number is its place in the cell, and a bonded neighbour is any atom within about 1.3 times the sum of the covalent radii, which at a saddle can be a mere contact. Energies count from the surface before the step, with any arriving gas far away. An imaginary wavenumber is from DFT's curvature along a direction that the optimiser's model gave, so its size is roughly a lower limit. Stiff vibrations are the harmonic ones above 1300 cm⁻¹, of the atoms around the reacting bonds alone. A slab's gap and edges are those of the whole thin slab at its k-points, surface states and underside included, so they aren't the material's own. Those points omit Γ, so they can overstate even the slab's gap, and serve only to compare states. Where a molecule has no bound empty level, its LUMO is a state of its box. The dipole is the whole cell's, and is positive where its positive end is on top. Bader's charges are left out where their basins were doubtful, and on a slab with covalent bonds between like atoms, where their signs can mislead. Hirshfeld's are on another scale, and are usually several times smaller. ", "in_order": [{"state": "the surface before the step", "is": "a minimum", "lengths_Å": {"Si49–Ge41": 2.4}, "stiff_vibrations_per_cm": [2079, 3653, 3802], "bonded_neighbours_Å": {"Ge41": "Si49 2.40, Ge36 2.43, Ge56 2.45, Ge33 2.45", "Si49": "O82 1.64, O80 1.65, Si42 2.36, Ge41 2.40"}, "hirshfeld_charges_e": {"Ge41": -0.02, "Si49": 0.3}, "gap_eV": {"r²SCAN+rVV10": 1.71, "HSE06-D3(BJ)": 2.1}, "band_edges_from_the_vacuum_eV": {"r²SCAN+rVV10": {"highest_filled": -4.97, "lowest_empty": -3.26}, "HSE06-D3(BJ)": {"highest_filled": -5.2, "lowest_empty": -3.09}}, "dipole_e_Å": 0.06}, {"state": "the arriving gas", "is": "a molecule of H₂O", "lengths_Å": {"O85–H86": 0.96}, "stiff_vibrations_per_cm": [1629, 3778, 3882], "bonded_neighbours_Å": {"O85": "H86 0.96, H87 0.96", "H86": "O85 0.96"}, "hirshfeld_charges_e": {"O85": -0.31, "H86": 0.15}, "homo_lumo_gap_eV": {"r²SCAN+rVV10": 7.19, "HSE06-D3(BJ)": 7.95}}, {"state": "the adsorbed complex", "is": "a minimum off the path, the lowest that was found with the gas whole, which may lie at another site", "energy_eV": -0.51, "lengths_Å": {"O85–H86": 0.96, "O85–H81": 1.83, "H87–O82": 2.09}, "stiff_vibrations_per_cm": [1626, 2038, 3417, 3614, 3667, 3812], "bonded_neighbours_Å": {"H81": "O80 0.98", "O82": "H84 0.97, Si49 1.66", "O85": "H86 0.96, H87 0.97", "H86": "O85 0.96", "H87": "O85 0.97"}, "hirshfeld_charges_e": {"H81": 0.12, "O82": -0.28, "O85": -0.25, "H86": 0.15, "H87": 0.14}, "gap_eV": {"r²SCAN+rVV10": 1.71, "HSE06-D3(BJ)": 2.1}, "dipole_e_Å": -0.03}, {"state": "the path's start", "is": "a minimum", "energy_eV": -0.31, "lengths_Å": {"Si49–O85": 3.55, "Ge41–H86": 4.3, "O85–H86": 0.96, "Si49–Ge41": 2.4}}, {"state": "the saddle", "is": "a saddle", "energy_eV": 0.6, "lengths_Å": {"Si49–O85": 1.82, "Ge41–H86": 2.34, "O85–H86": 0.98, "Si49–Ge41": 3.1}, "angles_deg": {"H86–O85–Si49": 114, "Ge41–Si49–O85": 70, "O85–H86–Ge41": 125, "Si49–Ge41–H86": 50}, "stiff_vibrations_per_cm": [1464, 2056, 3140, 3385, 3708, 3780], "bonded_neighbours_Å": {"Ge41": "Ge36 2.44, Ge56 2.48, Ge33 2.50", "Si49": "O82 1.62, O80 1.66, O85 1.82, Si42 2.35", "O85": "H86 0.98, H87 1.00, Si49 1.82", "H86": "O85 0.98"}, "hirshfeld_charges_e": {"Ge41": -0.09, "Si49": 0.38, "O85": -0.12, "H86": 0.14}, "gap_eV": {"r²SCAN+rVV10": 1.44, "HSE06-D3(BJ)": 1.8}, "dipole_e_Å": 0.01}, {"state": "the path's end", "is": "a minimum", "energy_eV": -0.69, "lengths_Å": {"Si49–O85": 1.64, "Ge41–H86": 1.54, "O85–H86": 2.38, "Si49–Ge41": 3.76}, "stiff_vibrations_per_cm": [2043, 2098, 3704, 3707, 3799], "bonded_neighbours_Å": {"Ge41": "H86 1.54, Ge36 2.40, Ge56 2.42, Ge33 2.44", "Si49": "O82 1.63, O85 1.64, O80 1.65, Si42 2.36", "O85": "H87 0.97, Si49 1.64", "H86": "Ge41 1.54"}, "hirshfeld_charges_e": {"Ge41": 0.05, "Si49": 0.41, "O85": -0.28, "H86": -0.07}, "gap_eV": {"r²SCAN+rVV10": 1.79, "HSE06-D3(BJ)": 2.19}, "dipole_e_Å": -0.06}]}, "structures": {"about": "Positions in Å of the reacting groups and the atoms that hold them, with the vacuum along +z. The minima and saddles are r²SCAN+rVV10's. The slab is periodic in its plane, so two bonded atoms may be printed a cell apart.", "the path's start": "Ge33 2.71 5.47 12.63; Ge36 5.57 2.84 12.46; Ge41 4.20 4.11 14.03; Si42 6.96 6.89 13.82; Si49 5.56 5.66 15.25; Ge56 3.26 2.17 15.19; O80 4.47 6.75 15.90; O82 6.31 5.07 16.58; O85 2.34 5.13 16.66; H86 1.63 5.53 17.18; H87 3.00 5.83 16.55", "the saddle": "Ge33 2.79 5.39 12.64; Ge36 5.55 2.83 12.46; Ge41 4.42 4.21 14.12; Si42 6.95 6.95 13.91; Si49 5.76 6.40 15.86; Ge56 3.30 2.23 15.12; O80 5.72 7.86 16.64; O82 6.39 5.34 16.91; O85 3.97 6.36 16.17; H86 3.47 5.81 15.53; H87 3.52 7.24 16.34", "the path's end": "Ge33 2.75 5.50 12.62; Ge36 5.56 2.74 12.36; Ge41 4.20 3.99 13.88; Si42 6.94 6.97 13.97; Si49 5.74 6.70 15.98; Ge56 3.27 2.16 15.16; O80 5.71 8.22 16.63; O82 6.54 5.75 17.04; O85 4.13 6.36 15.88; H86 5.32 4.69 14.68; H87 3.59 6.96 16.42"}, "run_times": ["relaxations with the learned potential PET-MAD and D3(BJ), 2 runs (81 to 84 atoms): 56 to 186 s each on 8 vCPUs (AMD EPYC).", "search for the lowest product with the learned potential PET-MAD and D3(BJ), 2 runs (84 to 87 atoms): 263 to 425 s each on 16 vCPUs (AMD EPYC).", "search for the step's paths with the learned potential PET-MAD and D3(BJ) (87 atoms): 1,255 s on 16 vCPUs (Intel Xeon).", "starts for a second search with the learned potential PET-MAD and D3(BJ) (87 atoms): 360 s on 8 vCPUs (AMD EPYC).", "searches for saddles and their ends with a learned potential, and not DFT (87 atoms): 120 s on one shared H100.", "single points on a second search's paths with the learned potential PET-MAD and D3(BJ) (87 atoms): 64 s on 4 vCPUs (AMD EPYC).", "first guesses at the step's saddles with the learned potential PET-MAD and D3(BJ) (87 atoms): 299 s on 16 vCPUs (AMD EPYC).", "relaxations with a learned potential, and not DFT (87 atoms): 37 s on one shared H100.", "checks of the proposed structures with the learned potential PET-MAD and D3(BJ) (87 atoms): 31 s on 8 vCPUs (AMD EPYC).", "single points of a molecule or a capped cluster in HSE06-D3(BJ), ωB97M-V, r²SCAN+rVV10, in a triple-zeta basis, in PySCF, 4 runs (22 to 25 atoms): 200 to 280 s each on 16 vCPUs (AMD EPYC).", "single points of a molecule or a capped cluster in HSE06-D3(BJ), ωB97M-V, r²SCAN+rVV10, in a triple-zeta basis, in PySCF (3 atoms): 12 s on 8 vCPUs (AMD EPYC)."]}